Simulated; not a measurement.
{"formula": "ScCo2Al", "space_group": "Fm-3m", "property": "Bader charges", "method": {"name": "r²SCAN, with Bader's analysis of the density", "program": "our DFT code", "known_error": "In our tests on over 100 crystals, our DFT code's and VASP's mean charges of an element differed by 0.01 e in the median, and by about 0.3 e at most, in perchlorates, where our DFT code's match a calculation with all the electrons."}, "notes": ["A Bader charge is not an oxidation state: in a salt it's usually smaller, and in an alloy it also counts how the atoms share the space.", "Our own script averages the atoms' charges, and gives any maximum of the density on a bond between two like atoms of a non-metal or metalloid to those atoms.", "Electrons between the atoms, as in an electride, count as an atom's unless the density has a maximum there.", "The remaining notes are on the crystal's structure and ground state.", "r²SCAN puts the magnetic metals Cr, Fe and Co too low in energy beside many of their compounds, so one that has been made can seem unstable, most of all where that element is among its competing phases.", "r²SCAN can give a metal moments that are too large, or that the real one lacks, and can choose the wrong order."], "caution": "The crystal's structure or ground state is in some doubt; see the notes after the results.", "structure": {"cell": {"a": 5.948}, "sites": [["Sc", "4a", 0, 0, 0], ["Co", "8c", 0.25, 0.25, 0.25], ["Al", "4b", 0.5, 0.5, 0.5]], "relaxed_in": "r²SCAN", "starting_structure": "a calculated one from the Open Quantum Materials Database"}, "values": {"mean_charges_e": {"Sc": 1.45, "Co": -1.43, "Al": 1.41}, "mean_basin_volumes_Å3": {"Sc": 9.4, "Co": 17.6, "Al": 8.0}}, "ground_state": {"method": "r²SCAN", "program": "our DFT code", "energy_above_hull_meV_per_atom": 4, "magnetic_order": "antiferromagnetic", "kind_of_order_is_decided_in_this_method": false}, "notes_on_the_results": {"notes": ["The remaining notes are on the crystal's structure and ground state.", "The magnetic order is undecided, since the lowest states are too close to rank with confidence.", "In its magnetic order, a distortion strains the crystal by up to 0.6%, which is averaged out in the structure that is given."]}, "run_times": {"this_property": ["Our DFT code, r²SCAN single point with Bader charges (8 atoms, 2,048 k-points, spin-polarised): 46 s on 16 vCPUs (AMD EPYC)."]}}